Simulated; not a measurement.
{"step": "OOH* → OH* + O*", "face": "Pt(111)", "about": "Part of a network of reactions for the thermal atomic layer deposition of Pt on itself. The slab was cut from the crystal at rev-vdW-DF2's lattice (a = 3.954 Å), and is 6.8 Å thick, with its lowest 50% of atoms held. In rev-vdW-DF2's tests of this slab with Cl, CO and an adatom, a finer k-mesh than the energies' moved an energy of adsorption by up to 0.02 eV (1.5%), a wider cell (where the site was the same) by 0.03 eV (1.7%), and more held layers by 0.04 eV (2.7%), where the percentages are of those energies' mean size.", "method": "Plane-wave PAW DFT in our DFT code. rev-vdW-DF2 made the structures and vibrations, from starts that learned potentials proposed, and r²SCAN+rVV10, optB88-vdW and RPBE are single points on those structures. optB88-vdW is close kin to rev-vdW-DF2, so their agreement shows little, and RPBE has no dispersion, so it binds large fragments too weakly. A star marks what is adsorbed. Each fragment is alone in its cell on a clean face, where a film that grows is crowded and rough. Energies are electronic, with no zero-point energy unless they say so. The slab is Pt76, with its lowest 38 atoms held, in a cell of 1.29 nm² by 22.5 Å, with a dipole correction. Its k-mesh is 2×2 shifted for structures and 3×3 shifted for energies, which are extrapolated from a Gaussian smearing of 0.2 eV. Each energy had a search for lower electronic states. rev-vdW-DF2's also tested for a magnet, and the other methods have spin only where it found one. Wavenumbers are with the slab held still, so by the reduced mass the stretch of a bond to one of its atoms is too low, by up to about half where that atom is much the lighter. Reactants and products are each at their lowest found, and apart, from runs that aren't among those timed here. Atoms count as bonded within 1.22 times the sum of their covalent radii plus 0.1 Å, and hollows of different stacking aren't told apart.", "search": "The learned potential PET-MAD began 18 scans and 40 guesses with the bonds half made, and refined the lowest, which it also tried at 24 other places. Another learned potential climbed from 32 copies of the lowest tops. DFT tried 2 of the lowest paths, and a lower one may exist. Moves between sites and conformers are taken to be faster than the step. One calculator jumped between all these structures, which is the likely cause of any warning on its trajectory's energy.", "known_errors": ["Against 15 barriers of small molecules on Ru, Rh, Ir and NiAl, derived from measurements (three are those of functionals that match molecular beams, one of them RPBE), the mean absolute error was 0.41 eV (46% of the mean size) in rev-vdW-DF2, 0.50 (55%) in r²SCAN+rVV10, 0.35 (39%) in optB88-vdW and 0.16 (18%) in RPBE. On average rev-vdW-DF2 put the 7 from the gas 0.56 eV (77%) too low, the 5 splittings on the surface 0.29 eV (31%) too low and the 3 recombinations 0.28 eV (22%) too high. In rev-vdW-DF2, 29 differences between them of over 0.2 eV (0.87 on average) were 58% off, and 86% had the right sign. So rev-vdW-DF2 missed our pass mark (0.2 eV and 25%, with differences under 50% off and 85% right in sign). RPBE met it. Trends between faces are barely tested. No measured case had a halogen, a precursor or a large ligand, or was on Mo or a silicide.", "A random 162 steps were searched again on PET-MAD alone, about three times as hard and from another seed. In rev-vdW-DF2 its top was over 0.1 eV lower (about 14% of a typical barrier) in 24, and that much higher in 11. Only 10 of the lower ones were converged saddles that lead to the products, and those were at most 0.5 eV lower.", "As a test of the program alone, VASP made r²SCAN+rVV10 single points on the same structures for 1099 steps of smaller fragments without spin. Its barriers differed from our DFT code's by a mean 0.004 eV (0.6% of their mean size), and by at most 0.03."], "outcome": "In DFT a rough band between a minimum of the reactants and one of the products showed no saddle above both, so the top is the highest minimum on it.", "top_above_the_reactants_eV": {"rev-vdW-DF2": 0.0, "r²SCAN+rVV10": -0.01, "optB88-vdW": 0.0, "RPBE": 0.01, "range": "0.02 eV, of values near zero (0.01 eV without RPBE)"}, "reaction_energy_eV": {"rev-vdW-DF2": -1.83, "r²SCAN+rVV10": -2.1, "optB88-vdW": -1.8, "RPBE": -1.57, "range": "0.53 eV, 29% of their mean size (0.30 eV without RPBE)", "signs": "agree"}, "rates": {"about": "By transition-state theory, at kT/h over the highest in free energy of the top and the two sides, with no tunnelling, diffusion or count of equivalent paths. Where two fragments meet, a constant is per site, and is to be multiplied by both coverages. The adsorbate's atoms vibrate harmonically on a rigid slab, with imaginary modes and those under 50 cm⁻¹ raised to that, which understates the entropy of what is loosely bound.", "°C": [200, 300, 400], "forward": {"rev-vdW-DF2_zero_point_change_to_the_top_eV": 0.0, "rev-vdW-DF2_prefactor_over_the_top_at_300_°C_per_s": "1.1e+13", "log10_rate_constant_per_s": {"rev-vdW-DF2": [13.0, 13.1, 13.1], "r²SCAN+rVV10": [13.0, 13.1, 13.1], "optB88-vdW": [12.9, 13.0, 13.1], "RPBE": [12.9, 13.0, 13.1], "range": [0.1, 0.1, 0.0], "range_without_RPBE": [0.1, 0.1, 0.0]}}, "backward": {"rev-vdW-DF2_zero_point_change_to_the_top_eV": 0.0, "rev-vdW-DF2_prefactor_over_the_top_at_300_°C_per_s": "5.4e+13", "log10_rate_constant_per_s": {"rev-vdW-DF2": [-5.9, -2.4, 0.1], "r²SCAN+rVV10": [-8.8, -4.8, -1.9], "optB88-vdW": [-5.6, -2.1, 0.3], "RPBE": [-3.2, -0.2, 2.0], "range": [5.6, 4.6, 3.9], "range_without_RPBE": [3.2, 2.7, 2.2]}}}, "in_rev-vdW-DF2": {"apart": {"OOH*": "O to 1 Pt (×2)", "OH*": "O to 2 Pt", "O*": "O to 3 Pt"}, "along_the_path": {"before": {"eV_against_the_top_on_the_structures_mesh": 0.0, "parting_O1–O2_Å": 1.49, "bonded": "O to 1 Pt (×2)"}, "top": {"eV_against_the_top_on_the_structures_mesh": 0.0, "parting_O1–O2_Å": 1.49, "bonded": "O to 1 Pt (×2)"}, "after": {"eV_against_the_top_on_the_structures_mesh": -1.31, "parting_O1–O2_Å": 3.39, "bonded": "O to 3 Pt; O to 1 Pt"}}, "at_the_top": {"bonds_to_the_slab_Å": {"O1–Pt(s)": [2.0], "O2–Pt(s)": [2.27]}, "own_bonds_Å": {"O1–O2": 1.49, "O2–H3": 0.99}, "bader_charge_e": -0.34, "bader_charges_e": {"O1": -0.36, "O2": -0.54, "H3": 0.57}, "work_function_eV": {"clean": 5.95, "with_it": 5.83}, "d_band_centre_of_the_bonded_atoms_when_clean_eV": -2.18, "largest_move_of_a_slab_atom_Å": 0.09, "wavenumbers_cm-1": "104 120 131 294 475 576 626 1189 3450", "structure_Å": "O1 0.00 0.00 2.02; O2 1.31 -0.69 2.15; H3 1.02 -1.61 2.36; Pt(s) -0.48 0.17 0.09; Pt(s) 2.11 -0.93 0.03"}}, "notes": ["Another path has a saddle in rev-vdW-DF2, at +0.19 eV from this top."], "run_times": ["a search for a fragment's poses with the learned potential PET-MAD (79 atoms): 314 s on 16 vCPUs (AMD EPYC).", "a search for a step's saddles with the learned potential PET-MAD (79 atoms): 701 s on 16 vCPUs (AMD EPYC).", "rev-vdW-DF2 search for a saddle and its ends in our DFT code, with the learned potential PET-MAD choosing the steps, 2 runs (79 atoms): 313 to 5,224 s each on 16 vCPUs (Intel Xeon).", "rev-vdW-DF2 relaxation of a slab in our DFT code (76 atoms): 85 s on 16 vCPUs (Intel Xeon).", "rev-vdW-DF2 single point on a slab in our DFT code, with a search for lower electronic states, 3 runs (76 to 79 atoms): 46 to 482 s each on 16 vCPUs (AMD EPYC, Intel Xeon).", "r²SCAN+rVV10 single point on a slab in our DFT code, with a search for lower electronic states, 2 runs (76 to 79 atoms): 186 to 208 s each on 16 vCPUs (AMD EPYC).", "optB88-vdW single point on a slab in our DFT code, with a search for lower electronic states, 2 runs (76 to 79 atoms): 71 s each on 16 vCPUs (AMD EPYC).", "RPBE single point on a slab in our DFT code, with a search for lower electronic states, 2 runs (76 to 79 atoms): 74 to 78 s each on 16 vCPUs (AMD EPYC).", "searches for saddles and their ends with a learned potential, and not DFT (79 atoms): 22 s on one shared H100.", "rev-vdW-DF2 force constants of an adsorbate by finite differences in our DFT code (79 atoms): 531 s on 16 vCPUs (AMD EPYC)."]}